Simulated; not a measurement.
{"formula": "YInTeO6", "space_group": "P312", "property": "piezoelectric response", "method": {"name": "r²SCAN, from the Berry phases and stresses of strained cells, the Born charges and the vibrations at Γ, at 0 K", "program": "dft", "known_error": "In our tests of r²SCAN on three crystals like wurtzite, d₃₃ was 2 to 20% from the measured one, and a soft crystal's coefficients, or those whose electrons' and atoms' parts largely cancel, can be much further off."}, "notes": ["The coefficients are the independent ones of one domain, in Voigt's notation, with x along a and y in the plane of a and b. e is for a held strain, and d for a free crystal. Both change sign in the inverted crystal.", "The values leave out spin–orbit coupling.", "The remaining notes are on the crystal's structure and ground state.", "The gap in r²SCAN is typically 20 to 30% too narrow, by our tests."], "values": {"largest_longitudinal_e_C_per_m2": 0.23, "largest_longitudinal_d_pC_per_N": 1.5, "largest_shear_d_pC_per_N": 3.1, "size_of_hydrostatic_d_pC_per_N": 0.0, "largest_longitudinal_g_mV_m_per_N": 14.2, "largest_thickness_coupling_k2_percent": 0.2, "largest_shear_thickness_coupling_k2_percent": 0.7, "largest_clamped_film_e31f_C_per_m2": 0.38, "largest_harvesting_figure_GPa": 1.4, "e_C_per_m2": {"e14": -0.12, "e22": 0.23}, "d_pC_per_N": {"d14": -1.0, "d22": 1.5}, "elastic_constants_GPa": {"C11": 278, "C12": 137, "C13": 99.2, "C33": 172, "C44": 78.4, "C15": -14.1}}, "structure": {"cell": {"a": 5.337, "c": 4.815}, "sites": [["Y", "1a", 0, 0, 0], ["In", "1d", "1/3", "2/3", 0.5], ["Te", "1f", "2/3", "1/3", 0.5], ["O", "6l", 0.3691, 0.0316, 0.7257]], "relaxed_in": "r²SCAN", "starting_structure": "a calculated one from the Alexandria database"}, "ground_state": {"method": "r²SCAN", "program": "dft", "energy_above_hull_meV_per_atom": 41, "magnetic_order": "none"}, "notes_on_the_results": {"notes": ["The longitudinal e is largest in size along the lattice's [1 −1 0], at +0.23 C/m². Of that, +0.01 comes from the electrons with the atoms held, and +0.22 from the atoms' shifts, to which the vibration at 285 cm⁻¹ (58% O, 29% In and 11% Te, by kinetic energy) gives +0.26.", "A plate's most nearly longitudinal thickness vibration has a coupling k² of up to 0.2%, with the plate's normal along the lattice's [1 −1 0]. Along it, the static permittivity with the cell held is 11.9, and the stiffness against stretching is 278 GPa. A shear thickness vibration's k² is up to 0.7%, with the normal along (x, y, z) = (0.99, 0.00, 0.16). Its motion is along (x, y, z) = (0.00, 1.00, 0.00), with an e of 0.24 C/m² in size and a stiffness at zero field of 75.2 GPa. The static permittivity along that normal is 11.9.", "In a film that its substrate holds in the plane, the transverse coefficient e₃₁,f, which is the charge on its faces for a stretch in the plane, is up to 0.38 C/m² in size, with the film's normal along the lattice's [1 −1 0]. With that normal, e₃₁,f is −0.38 C/m² for a stretch along (x, y, z) = (0.47, 0.81, 0.35), against −0.04 for one across that. Of the −0.38, −0.05 comes from the electrons with the atoms held, and −0.33 from the atoms' shifts, to which the vibration at 285 cm⁻¹ (58% O, 29% In and 11% Te, by kinetic energy) gives −0.36. The harvesting figure e₃₁,f²/ε is up to 1.4 GPa, with the normal along the lattice's [1 −1 0], where the film's relative permittivity is 11.9.", "In size, the largest longitudinal d is 1.5 pC/N, along the lattice's [1 −1 0]. The largest voltage coefficient g of a plate with electrodes on its faces, which is d over the free crystal's permittivity, both along its normal, is 14.2 mV m/N, along the lattice's [1 −1 0]. The largest shear coefficient of any cut is 3.1 pC/N in size, with the field along (x, y, z) = (0.99, 0.00, 0.17), and the shear in a plane that contains the field. The crystal isn't polar, so an equal pressure on all sides gives no polarisation."]}, "run_times": {"this_property": ["r²SCAN DFPT Γ-point phonons, permittivity and Born charges with their ground state (9 atoms, 96 k-points, further k-points of its own for the field's response): 24 s on 16 vCPUs (Intel Xeon).", "r²SCAN single point with Berry-phase polarisation, 5 runs (9 atoms, 5×5×5 k-mesh): 9 to 17 s each on 4 vCPUs (Intel Xeon), summing to 67 s.", "Together these used 11 vCPU-minutes."]}}